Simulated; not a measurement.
{"material": "amorphous SiO₂/largely crystalline HfO₂ with an oxide layer of Sm", "family": "dipole layers between amorphous silica and largely crystalline hafnia", "design": {"dopant": "Sm", "codopant": null, "share": 50}, "added_cations_1e14_per_cm2": {"Sm": 7.26}, "method": "Learned potentials made this structure. NEP89 quenched the two films, and PET-MAD relaxed them, and then, with every mass set to 25 u, melted the middle of the stack at 5000 K, held it at 3200 K for 4.5 ps, cooled it to 1400 K in 9 ps and then to 100 K, and relaxed it. r²SCAN in our DFT code at 500 eV (PAW, Γ point, dipole correction) then relaxed it for up to 12 steps, towards 0.12 eV/Å. Atoms tagged 0 stayed where the potentials put them, and those tagged 2 moved as one body. The undoped stacks' and crystalline oxides' values were calculated beforehand in our DFT code, with the same PAW files. A threshold shift is the vacuum step of a blank, which is the same stack with a layer of HfO₂, less this stack's. The learned potential is poor for open 4f shells, so it melted Y in place of Sm, and only the DFT relaxation tells the two apart. There Sm is trivalent, with its 4f electrons held in the core, so their levels are left out of the gap.", "check_against_measurements": "This method missed its check: for six elements, differences between mean shifts were 0.32 V off, where 0.25 was allowed and predicting no change gives 0.44. That supports a large change's direction, and not its size. The other quantities are unchecked. No measured shift was compared for Sm.", "limits": "There is no silicon channel, gate metal or fixed charge, and the layer was put at the interface by hand. The potentials have no explicit long-range electrostatics. PET-MAD's energies favour large dipoles more than r²SCAN's do, so it probably exaggerates differences between layers. The slab's free faces can set its gap. The melt's height is fixed by an assumed volume for each oxide, which the added thickness mostly repeats.", "note": "This is one small glass. Its step scatters from glass to glass by 0.6 to 1.2 V, depending on the layer, so only the mean of many is a prediction. A state's shares are as our DFT code divides it among the atoms, and another division would give other shares.", "caution": "Some of these results are doubtful; see the notes after them.", "zero_of_the_shifts": "The blank only adds HfO₂ to HfO₂, which should shift nothing, yet its vacuum step lies 0.26 ± 0.05 V from that of the stack with no layer, for an unknown cause. So the zero of these shifts is unsure by about that much, and those from the blank were mostly more negative than the measured ones.", "threshold_shift_of_all_cells_V": {"mean": -0.612, "standard_error": 0.08, "cells": 127, "mean_from_the_stack_with_no_layer": -0.344}, "r2SCAN": {"vacuum_step_hafnia_less_silica_eV": -1.433, "slab_gap_eV": 4.292, "highest_filled_state_shares": {"Si": 0.03, "O": 0.95, "Hf": 0.0, "Sm": 0.02}, "lowest_empty_state_shares": {"Si": 0.01, "O": 0.5, "Hf": 0.32, "Sm": 0.17}, "threshold_shift_V": -0.399, "largest_force_left_eV_per_angstrom": 0.043, "dopants": {"Sm": {"effective_coordination_number": 5.39, "oxygen_bond_angstrom": 2.328, "share_of_its_oxygens_on_Si": 0.48, "share_of_its_oxygens_on_Hf": 0.48}}, "Si_O_Si_bridges": 40, "oxygens_on_one_Si": 16, "O_O_bonds": 0}, "structure_from_the_learned_potentials": {"cell_angstrom": [10.5, 10.5, 30.0], "elements": "Si O O O O Si O Si O O O O O O O O Si O O O O Si Si O Si Si Si Si O O O O O O O O O Si O O O Si Si O O O Si O Si Si Si Si O O Si O O O O O O O Si Si O O Si Si O Si O O Hf O O O Hf O O Hf O Hf Hf Hf O O O Hf Hf Hf O O O O O O O O O O O Hf O Hf Hf O O O Hf Hf O Hf O Hf O O O O O Hf Hf O O O O O Hf O O O O Hf Hf O Hf O O O O O O O Hf Hf O O O O Sm O O Sm O Sm O Sm Sm O O Sm Sm O O Sm", "tags": "11111001100110100000000001110111011111111100100110011011011010110000000121211111112121121212121212212222112111111121222221222111221221112222122211111111111111111111", "positions_angstrom": [[2.65, 0.272, 11.391], [5.356, 2.826, 13.857], [3.117, 1.309, 18.955], [1.165, 7.808, 11.832], [4.122, 0.115, 10.725], [8.188, 0.898, 7.146], [1.486, 5.811, 5.497], [3.491, 8.943, 13.795], [4.61, 5.955, 14.437], [5.612, 6.841, 7.493], [10.018, 4.666, 8.756], [5.584, 5.916, 11.97], [8.191, 5.39, 11.978], [2.063, 1.444, 8.117], [8.481, 9.012, 10.942], [3.98, 1.221, 6.168], [5.26, 0.381, 6.739], [0.76, 6.857, 7.812], [5.217, 0.581, 8.339], [10.128, 4.132, 6.25], [8.543, 2.496, 7.472], [6.962, 6.324, 8.292], [1.515, 7.2, 6.406], [6.756, 0.891, 6.334], [4.861, 9.972, 9.447], [1.505, 6.267, 11.63], [0.344, 1.643, 11.509], [2.464, 2.686, 19.597], [9.312, 0.175, 6.171], [6.262, 0.909, 12.262], [7.921, 2.29, 13.648], [6.539, 3.476, 11.572], [3.102, 7.544, 6.62], [0.3, 5.447, 12.346], [10.232, 1.731, 14.632], [2.766, 10.1, 12.877], [6.223, 9.372, 10.109], [6.497, 2.382, 12.777], [1.706, 10.221, 10.177], [10.495, 1.624, 9.885], [6.69, 5.49, 9.693], [5.181, 2.341, 15.396], [1.259, 4.335, 6.21], [4.125, 8.691, 8.754], [1.57, 5.759, 10.075], [7.865, 5.227, 7.426], [2.407, 1.551, 6.486], [9.13, 6.988, 13.79], [9.471, 2.796, 13.692], [0.943, 5.465, 8.633], [9.067, 4.085, 7.505], [7.762, 9.146, 9.51], [5.382, 3.548, 16.442], [0.387, 9.993, 8.036], [9.386, 5.576, 13.077], [0.897, 2.477, 19.911], [1.448, 0.438, 5.79], [10.41, 0.332, 12.283], [2.912, 5.772, 12.31], [7.754, 7.709, 8.724], [2.003, 1.758, 11.652], [8.077, 10.421, 8.491], [6.764, 5.066, 11.272], [4.316, 6.293, 12.912], [0.643, 8.482, 5.853], [5.111, 9.277, 6.414], [0.287, 9.986, 6.412], [4.492, 8.036, 7.298], [2.027, 2.975, 5.753], [0.948, 0.635, 9.037], [1.867, 4.512, 7.713], [10.081, 2.893, 12.194], [8.459, 9.799, 22.965], [6.261, 8.071, 18.871], [4.578, 9.792, 24.451], [8.892, 2.856, 20.853], [9.833, 1.091, 20.351], [3.057, 4.12, 19.032], [3.942, 8.763, 18.585], [7.303, 6.335, 18.969], [8.808, 8.024, 18.777], [4.89, 8.129, 20.345], [0.625, 1.037, 24.062], [2.316, 9.802, 19.002], [7.344, 1.05, 22.682], [8.654, 6.282, 20.749], [5.78, 4.911, 18.573], [5.876, 1.045, 24.075], [4.845, 4.588, 20.327], [3.216, 6.283, 22.971], [3.456, 9.817, 20.832], [1.77, 9.785, 24.489], [7.029, 6.45, 16.852], [4.579, 6.286, 24.453], [0.656, 9.969, 20.184], [1.771, 6.282, 24.49], [6.056, 9.857, 20.638], [7.024, 6.298, 24.503], [1.774, 2.784, 24.489], [0.673, 6.323, 20.566], [4.629, 4.542, 22.488], [0.627, 8.035, 24.066], [4.625, 1.04, 22.49], [0.626, 4.535, 24.065], [1.24, 8.012, 16.431], [8.008, 9.457, 14.037], [4.582, 2.794, 24.444], [3.823, 1.499, 15.702], [4.904, 1.015, 20.334], [10.133, 8.074, 20.281], [8.525, 4.62, 18.67], [10.042, 4.335, 16.841], [0.511, 4.79, 18.611], [9.83, 4.656, 20.294], [9.872, 1.049, 22.478], [5.872, 2.804, 20.208], [9.876, 8.044, 22.482], [4.629, 8.034, 22.493], [9.829, 9.798, 24.436], [5.875, 4.545, 24.077], [8.462, 6.298, 22.971], [3.446, 6.355, 20.528], [7.347, 8.046, 22.685], [7.025, 2.796, 24.497], [7.021, 9.796, 24.494], [8.725, 9.771, 20.803], [2.058, 6.044, 18.988], [5.877, 0.723, 18.516], [2.098, 1.035, 22.674], [9.83, 6.293, 24.444], [8.639, 0.957, 18.765], [8.46, 2.799, 22.966], [3.215, 9.786, 22.972], [3.418, 2.719, 20.934], [7.467, 9.75, 19.013], [1.079, 3.192, 16.547], [9.873, 4.547, 22.482], [2.102, 8.034, 22.681], [7.346, 4.552, 22.687], [2.098, 4.534, 22.676], [2.825, 6.491, 17.188], [9.832, 2.795, 24.438], [5.878, 8.042, 24.08], [3.214, 2.786, 22.967], [5.978, 6.285, 20.634], [6.343, 1.272, 15.827], [1.185, 7.994, 18.643], [10.364, 6.435, 16.374], [4.92, 5.673, 16.518], [4.823, 9.504, 14.553], [9.438, 4.36, 14.24], [5.078, 10.118, 16.697], [4.278, 7.958, 12.712], [1.649, 1.353, 15.75], [7.344, 9.568, 16.893], [9.917, 8.835, 12.571], [7.002, 2.856, 18.07], [2.058, 10.048, 17.02], [2.394, 8.303, 14.784], [8.484, 7.772, 15.844], [8.419, 0.594, 15.554], [10.203, 9.212, 15.909], [8.655, 2.891, 16.634], [6.388, 9.404, 12.62]]}, "structure_after_r2SCAN": {"cell_angstrom": [10.5, 10.5, 30.0], "elements": "Si O O O O Si O Si O O O O O O O O Si O O O O Si Si O Si Si Si Si O O O O O O O O O Si O O O Si Si O O O Si O Si Si Si Si O O Si O O O O O O O Si Si O O Si Si O Si O O Hf O O O Hf O O Hf O Hf Hf Hf O O O Hf Hf Hf O O O O O O O O O O O Hf O Hf Hf O O O Hf Hf O Hf O Hf O O O O O Hf Hf O O O O O Hf O O O O Hf Hf O Hf O O O O O O O Hf Hf O O O O Sm O O Sm O Sm O Sm Sm O O Sm Sm O O Sm", "tags": "11111001100110100000000001110111011111111100100110011011011010110000000121211111112121121212121212212222112111111121222221222111221221112222122211111111111111111111", "positions_angstrom": [[2.652, 0.426, 11.335], [5.426, 3.157, 13.714], [3.034, 1.739, 18.726], [1.388, 8.0, 11.631], [4.115, 0.163, 10.695], [8.188, 0.898, 7.146], [1.486, 5.811, 5.497], [3.449, 9.094, 13.649], [4.578, 6.261, 14.301], [5.612, 6.841, 7.493], [10.018, 4.666, 8.756], [5.686, 6.146, 11.932], [8.246, 5.536, 11.81], [2.063, 1.444, 8.117], [8.538, 9.081, 10.902], [3.98, 1.221, 6.168], [5.26, 0.381, 6.739], [0.76, 6.857, 7.812], [5.217, 0.581, 8.339], [10.128, 4.132, 6.25], [8.543, 2.496, 7.472], [6.962, 6.324, 8.292], [1.515, 7.2, 6.406], [6.756, 0.891, 6.334], [4.861, 9.972, 9.447], [1.589, 6.432, 11.534], [0.354, 1.885, 11.384], [2.396, 3.124, 19.37], [9.312, 0.175, 6.171], [6.221, 1.091, 12.213], [7.974, 2.545, 13.456], [6.546, 3.626, 11.43], [3.102, 7.544, 6.62], [0.327, 5.813, 12.346], [10.293, 2.122, 14.46], [2.706, 10.325, 12.846], [6.238, 9.386, 10.087], [6.518, 2.573, 12.656], [1.673, 10.272, 10.209], [10.496, 1.709, 9.78], [6.62, 5.523, 9.643], [5.194, 2.694, 15.245], [1.259, 4.335, 6.21], [4.125, 8.691, 8.754], [1.577, 5.761, 10.056], [7.865, 5.227, 7.426], [2.407, 1.551, 6.486], [8.984, 7.257, 13.628], [9.502, 3.112, 13.49], [0.943, 5.465, 8.633], [9.067, 4.085, 7.505], [7.78, 9.151, 9.491], [5.277, 3.902, 16.297], [0.387, 9.993, 8.036], [9.353, 5.857, 12.956], [0.83, 2.901, 19.698], [1.448, 0.438, 5.79], [10.337, 0.647, 12.218], [2.984, 5.869, 12.176], [7.754, 7.709, 8.724], [2.022, 1.931, 11.501], [8.077, 10.421, 8.491], [6.781, 5.205, 11.21], [4.34, 6.506, 12.761], [0.643, 8.482, 5.853], [5.111, 9.277, 6.414], [0.287, 9.986, 6.412], [4.492, 8.036, 7.298], [2.027, 2.975, 5.753], [0.948, 0.635, 9.037], [1.867, 4.512, 7.713], [10.16, 3.21, 12.006], [8.362, 10.269, 22.786], [6.214, 8.523, 18.75], [4.481, 10.262, 24.272], [8.806, 3.314, 20.647], [9.774, 1.555, 20.161], [3.016, 4.57, 18.846], [3.844, 9.042, 18.514], [7.227, 6.765, 18.826], [8.76, 8.445, 18.594], [4.85, 8.553, 20.222], [0.527, 1.508, 23.883], [2.269, 10.193, 18.857], [7.247, 1.52, 22.503], [8.566, 6.747, 20.589], [5.755, 5.29, 18.467], [5.779, 1.515, 23.897], [4.765, 5.004, 20.184], [3.119, 6.753, 22.792], [3.364, 10.293, 20.655], [1.672, 10.255, 24.311], [6.906, 6.875, 16.757], [4.481, 6.757, 24.274], [0.579, 10.434, 19.972], [1.674, 6.753, 24.311], [5.974, 10.298, 20.526], [6.927, 6.769, 24.325], [1.676, 3.254, 24.31], [0.585, 6.789, 20.434], [4.531, 5.013, 22.309], [0.53, 8.506, 23.888], [4.528, 1.51, 22.311], [0.528, 5.006, 23.886], [1.255, 8.34, 16.289], [8.062, 9.754, 14.009], [4.484, 3.265, 24.266], [3.86, 1.798, 15.444], [4.822, 1.452, 20.188], [10.05, 8.541, 20.105], [8.507, 5.116, 18.482], [10.098, 4.722, 16.695], [0.491, 5.224, 18.491], [9.744, 5.121, 20.122], [9.774, 1.52, 22.299], [5.788, 3.228, 20.128], [9.779, 8.514, 22.304], [4.532, 8.505, 22.314], [9.732, 10.269, 24.257], [5.778, 5.015, 23.899], [8.365, 6.769, 22.792], [3.36, 6.771, 20.44], [7.25, 8.517, 22.506], [6.927, 3.266, 24.319], [6.924, 10.267, 24.316], [8.655, 10.234, 20.627], [1.985, 6.504, 18.912], [5.821, 1.131, 18.412], [2.001, 1.505, 22.495], [9.733, 6.764, 24.265], [8.63, 1.362, 18.538], [8.363, 3.27, 22.788], [3.117, 10.256, 22.794], [3.304, 3.152, 20.741], [7.398, 10.191, 18.874], [1.125, 3.553, 16.474], [9.776, 5.017, 22.303], [2.005, 8.504, 22.502], [7.249, 5.022, 22.508], [2.001, 5.005, 22.497], [2.696, 6.919, 17.075], [9.735, 3.265, 24.259], [5.78, 8.513, 23.901], [3.117, 3.257, 22.788], [5.892, 6.716, 20.484], [6.356, 1.677, 15.753], [1.1, 8.428, 18.514], [10.376, 6.793, 16.193], [4.783, 6.069, 16.433], [4.768, 9.605, 14.452], [9.419, 4.647, 14.093], [4.969, 10.425, 16.577], [4.214, 8.155, 12.517], [1.669, 1.653, 15.596], [7.298, 9.953, 16.801], [10.121, 9.039, 12.512], [6.964, 3.261, 17.912], [2.259, 10.298, 16.832], [2.299, 8.44, 14.564], [8.45, 8.151, 15.752], [8.493, 0.981, 15.504], [10.289, 9.65, 15.797], [8.707, 3.328, 16.481], [6.455, 9.515, 12.558]]}, "notes_on_the_results": {"known_limit": "Where our DFT code holds a lanthanide's 4f shell in the core, it uses pslibrary's PAW files with an added f projector. That projector was set by agreement with VASP, so a repeat in VASP isn't wholly independent. "}, "run_times": ["melt and quench of 2 cells with the learned potential PET-MAD, 64 runs (164 atoms): 2,172 to 5,386 s each on 4 vCPUs (AMD EPYC, Intel Xeon).", "r²SCAN relaxation in our DFT code, 128 runs (164 atoms): 154 to 1,190 s each on 16 vCPUs (AMD EPYC, Intel Xeon).", "HSE06 single point in our DFT code, 4 runs (164 atoms): 457 to 624 s each on 16 vCPUs (AMD EPYC)."]}